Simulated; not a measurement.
{"formula": "CuMg2GaS4", "space_group": "I-42m", "property": "Raman spectrum", "method": {"name": "harmonic modes at Γ, from force constants, Born charges and Raman tensors by perturbation theory in r²SCAN, with Placzek's formula for a powder's areas at 532 nm and 300 K, off resonance", "program": "The DFT code, with our own scripts for the modes, their symmetries and their areas", "known_error": "In our tests on 40 insulators, half of 110 measured Raman lines were met within 1.4%, and nine in ten within 7%; the line of largest area was the one that is measured strongest in 8 of 10 crystals (whose spectra we took from memory), and no efficiency was set against a measured one."}, "notes": ["Strongest means of largest area. Widths aren't calculated, and a narrow line may stand taller.", "Only a few kinds of bond are examined in naming a mode's motion, so it may also stretch others.", "The remaining notes are on the crystal's structure and ground state.", "r²SCAN puts Cu's and Ag's filled d levels too high, so such a compound's gap is typically 0.6 to 1.1 eV too narrow, and can close."], "caution": "Some of these results are doubtful; see the notes after them.", "structure": {"cell": {"a": 5.494, "c": 10.919}, "sites": [["Cu", "2a", 0, 0, 0], ["Mg", "4d", 0, 0.5, 0.25], ["Ga", "2b", 0, 0, 0.5], ["S", "8i", 0.2464, 0.2464, 0.384]], "relaxed_in": "r²SCAN", "starting_structure": "a calculated one, made by putting other elements into a structure from the Materials Project or the Crystallography Open Database and relaxing it with the learned potential PET-OMat"}, "values": {"lines_allowed_by_symmetry": 14, "strongest_line_cm-1": 279, "strongest_line_percent_of_area": 39, "strongest_line_efficiency_1e-9_per_cm_per_sr": 1200, "total_efficiency_1e-9_per_cm_per_sr": 3100, "lines": [{"frequency_cm-1": 88, "symmetry": "B2", "area_percent_of_strongest": 8, "kinetic_energy_and_motion": "Cu 66%, Ga 24%"}, {"frequency_cm-1": 92, "symmetry": "E", "area_percent_of_strongest": 3, "kinetic_energy_and_motion": "Cu 53%, S 26%, Mg 21%"}, {"frequency_cm-1": 142, "symmetry": "E", "area_percent_of_strongest": 2, "kinetic_energy_and_motion": "Ga 45%, S 26%, Mg 20%"}, {"frequency_cm-1": 150, "symmetry": "B1", "area_percent_of_strongest": "<1", "kinetic_energy_and_motion": "Mg 58%, S 42%"}, {"frequency_cm-1": 207, "symmetry": "E", "area_percent_of_strongest": 25, "kinetic_energy_and_motion": "S 55%, Mg 27%, Cu 17%; stretches Cu–S"}, {"frequency_cm-1": 211, "symmetry": "B2", "area_percent_of_strongest": 55, "kinetic_energy_and_motion": "S 51%, Ga 30%; stretches Cu–S"}, {"frequency_cm-1": 279, "symmetry": "A1", "area_percent_of_strongest": 100, "kinetic_energy_and_motion": "S 100%; stretches Cu–S"}, {"frequency_cm-1": 315, "symmetry": "E", "area_percent_of_strongest": "<1", "kinetic_energy_and_motion": "S 49%, Ga 28%, Mg 23%; stretches Ga–S"}, {"frequency_cm-1": 327, "symmetry": "B2", "area_percent_of_strongest": 18, "kinetic_energy_and_motion": "S 59%, Ga 22%, Mg 19%; stretches Ga–S"}, {"frequency_cm-1": 334, "symmetry": "A1", "area_percent_of_strongest": 40, "kinetic_energy_and_motion": "S 100%; stretches Ga–S"}, {"frequency_cm-1": 350, "symmetry": "E", "area_percent_of_strongest": 3, "kinetic_energy_and_motion": "Mg 49%, S 48%"}, {"frequency_cm-1": 355, "symmetry": "B2", "area_percent_of_strongest": "<1", "kinetic_energy_and_motion": "Mg 57%, S 41%"}, {"frequency_cm-1": 356, "symmetry": "E", "area_percent_of_strongest": "<1", "kinetic_energy_and_motion": "S 54%, Mg 45%"}, {"frequency_cm-1": 375, "symmetry": "B1", "area_percent_of_strongest": "<1", "kinetic_energy_and_motion": "S 58%, Mg 42%"}], "optical_modes_by_where_symmetry_allows_them": {"Raman": "2A1 + 2B1", "Raman and infrared": "4B2 + 6E", "neither Raman nor infrared": "A2"}, "mean_electronic_permittivity": 5.21}, "ground_state": {"method": "r²SCAN", "program": "dft", "energy_above_hull_meV_per_atom": 38, "magnetic_order": "none"}, "notes_on_the_results": {"notes": ["In the vibration at 279 cm⁻¹, with the largest move of an atom taken as 0.1 Å, the first-order changes of length include +0.04 Å for Ga–S (2.30 Å long), −0.10 Å for Cu–S (2.34 Å long) and +0.03 Å for Mg–S (2.43 Å long).", "With a least direct gap of only 2.06 eV in r²SCAN, the Raman strengths are rough, and in our test a gap of 1.2 eV gave ZnO the wrong strongest line. They grow fast as a gap narrows, so any error in the gap shows in them, and a laser of 2.33 eV that is near the real gap, or above it, gives other strengths, by resonance.", "Polar modes are given at their transverse frequencies, with only the Raman area that is scattered within about 15 cm⁻¹ of those. Their longitudinal and oblique waves scatter at other frequencies, up to 424 cm⁻¹, and are left out of the lines, the total and the shares.", "A separate calculation of its harmonic spectrum, by frozen waves, found no imaginary mode at its own wavevectors."]}, "run_times": {"this_property": ["r²SCAN DFPT Γ-point phonons, permittivity and Born charges with their ground state (8 atoms, 5×5×5 k-mesh, further k-points of its own for the field's response): 28 s on 16 vCPUs (AMD EPYC).", "r²SCAN DFPT Raman tensors and χ⁽²⁾ with their ground state (8 atoms, 5×5×5 k-mesh, 6×6×6 k-mesh for the density and further k-points of its own for the field's response): 89 s on 16 vCPUs (AMD EPYC).", "Together these used 31 vCPU-minutes."]}}